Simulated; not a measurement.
{"formula": "Ti2AlN", "space_group": "P6_3/mmc", "property": "surface energy and work function", "of": {"face": "(1 0 -1 0)", "termination": "half a plane of N, with Ti2Al at 0.86 Å beneath it as cut"}, "method": {"name": "r²SCAN on a slab", "program": "dft", "known_error": "In our r²SCAN tests, work functions were 0.2 eV too low on average and up to 0.7 (37 faces of 16 crystals), and five elements' mean surface energies within 21% of measurement; compounds' are untested."}, "notes": ["The surface stress is rough: in our test on one face of a metal, it went from 0.8 to 1.9 N/m with the mesh and the thickness.", "The cut leaves half of one plane on each side, and a face that ends in a whole plane can have very different values.", "The cut breaks 24.7 Ti–Ti (2.90 to 2.98 Å), 14.8 Ti–N (2.08 Å), 9.9 Al–Al (2.98 Å) and 9.9 Ti–Al (2.82 Å) bonds per nm², for the two new faces together.", "The slab is bare and stoichiometric. A learned potential (PET-OMat) chose its cut and starting positions, from which r²SCAN relaxed it. A reconstruction may have been missed, and no other thickness was tried."], "values": {"surface_energy_J_per_m2": 2.42, "work_function_eV": 4.34, "tensile_surface_stress_averaged_over_directions_N_per_m": 0.2, "outer_atoms_move_out_from_slab_middle_A": {"N": -0.13}}, "structure": {"cell": {"a": 2.977, "c": 13.607}, "sites": [["Ti", "4f", "1/3", "2/3", 0.5857], ["Al", "2c", "1/3", "2/3", 0.25], ["N", "2a", 0, 0, 0]], "relaxed_in": "r²SCAN", "starting_structure": "a calculated one from the Materials Project", "slab": {"atoms": 64, "thickness_A": 10.3, "surface_cell": {"a": 5.95, "b": 13.61, "gamma": 90.0}}}, "ground_state": {"method": "r²SCAN", "program": "dft", "energy_above_hull_meV_per_atom": 0, "magnetic_order": "none"}, "notes_on_the_results": {"notes": ["Another cut of this face gives 2.51 J/m², as the mean of its two sides."]}, "run_times": {"this_property": ["The learned potential PET-OMat, first guess at the structure, which DFT may not use (8 atoms): 10 s on 4 vCPUs (AMD EPYC).", "The learned potential PET-OMat, screening and relaxations of candidate slabs, 3 runs (at most 112 atoms): from 17 s (1 face) to 2.0 min (13 faces) on 16 vCPUs (Intel Xeon), summing to 3.0 min.", "r²SCAN relaxation in a fixed cell (8 atoms, 169 k-points, cell with vacuum, 5 steps): 32 s on 4 vCPUs (AMD EPYC).", "r²SCAN relaxation in a fixed cell, 4 runs (cell with vacuum): from 2.9 min (32 atoms, 39 k-points, 5 steps) to 20 min (80 atoms, 21 k-points, 6 steps) on 16 vCPUs, summing to 34 min.", "r²SCAN single point, 4 runs (8 atoms): from 9 s (1,805 k-points) to 81 s (1,976 k-points) on 4 vCPUs (AMD EPYC), summing to 2.9 min.", "r²SCAN single point, 6 runs: from 32 s (16 atoms, 1,040 k-points) to 7.1 min (80 atoms, 40 k-points, cell with vacuum) on 16 vCPUs (AMD EPYC), summing to 14 min.", "Together these used 14 vCPU-hours.", "These runs were for 5 cuts of its faces together."]}}